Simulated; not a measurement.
{"formula": "Ba6Te2Se3S", "space_group": "C2/m", "property": "Seebeck coefficient against doping and temperature", "of": {"carriers": "electrons"}, "method": {"name": "Boltzmann equation at a constant relaxation time, on HSE06's bands with spin–orbit coupling, as our own script fitted them to its levels and r²SCAN's", "program": "The DFT code and BoltzTraP2 26.3.1", "known_error": "In our only tests with gaps over 1 eV in r²SCAN, on three oxides and TiCoSb, whose gaps reach 2.2 eV, it fell short of all 14 measured coefficients, typically by a third. Our checks add no k-points between the lines that a note describes, so a value can occasionally be off by several times what they show, above all where many bands cross near an edge, as in a supercell."}, "notes": ["Each mass is that of one parabolic band with as many electrons and the same conductivity or Seebeck coefficient.", "The values without an axis are for grains of all orientations side by side. In so low a symmetry the axes are the conductivity's principal ones, which are found anew at each doping and temperature.", "While one sign of carrier conducts, the coefficient depends on how the relaxation time changes with energy, and not on its length. The second set of values has scattering in proportion to the density of states, which in doped crystals missed measurements by more, nearly always falling short, and sometimes had the wrong sign.", "The highest power factor is sought among the dopings of 10¹⁷ to 10²¹ per cm³ that give the coefficient the carriers' own sign, and leave the Fermi level within 0.5 eV of the gap.", "Doping only moves the Fermi level in the static crystal's bands, which is crude at 10²¹ per cm³. Phonon drag and polarons are left out, and whether the crystal can be so doped or so heated isn't calculated.", "The remaining notes are on the crystal's structure and ground state.", "The gap in r²SCAN+rVV10 is typically 20 to 30% too narrow, by our tests.", "With spin–orbit coupling a gap in r²SCAN+rVV10 is usually too narrow, so it needn't be nearer the real one than the gap without."], "structure": {"cell": {"a": 20.69, "b": 4.741, "c": 9.51, "beta": 103.29}, "sites": [["Ba", "4i", 0.1621, 0, 0.0928], ["Ba", "4i", 0.1635, 0, 0.5714], ["Ba", "4i", 0.4968, 0, 0.7406], ["Te", "4i", 0.3336, 0, 0.1673], ["Se", "2a", 0, 0, 0], ["Se", "4i", 0.3327, 0, 0.6639], ["S", "2c", 0, 0, 0.5]], "relaxed_in": "r²SCAN+rVV10", "starting_structure": "a calculated one from the Alexandria database"}, "values": {"net_doping_per_cm3": [1e+18, 1e+19, 1e+20, 1e+21], "seebeck_coefficient_microvolt_per_K": {"300 K": [-491, -296, -122, -30], "600 K": [-582, -384, -196, -59], "900 K": [-634, -436, -243, -85]}, "seebeck_coefficient_with_scattering_by_density_of_states_microvolt_per_K": {"300 K": [-442, -249, -89, -16], "600 K": [-534, -338, -154, -34], "900 K": [-586, -389, -198, -53]}, "seebeck_coefficient_by_axis_microvolt_per_K": {"best conducting": {"300 K": [null, -294, -121, -30], "600 K": [-581, -384, -196, -61], "900 K": [-635, -437, -244, -87]}, "second": {"300 K": [null, -294, -122, -30], "600 K": [-582, -384, -196, -58], "900 K": [-635, -437, -244, -84]}, "third": {"300 K": [null, null, -124, -28], "600 K": [-583, -385, -195, -57], "900 K": [-632, -434, -240, -84]}}, "conductivity_over_relaxation_time_1e18_per_ohm_m_s": {"300 K": [null, null, 6.9, 60], "600 K": [0.068, 0.68, 6.7, 60], "900 K": [0.066, 0.66, 6.5, 59]}, "conductivity_over_relaxation_time_by_axis_1e18_per_ohm_m_s": {"best conducting": {"300 K": [null, 0.72, 7.0, 63], "600 K": [0.07, 0.69, 6.8, 63], "900 K": [0.068, 0.68, 6.7, 62]}, "second": {"300 K": [null, 0.71, 6.9, 63], "600 K": [0.068, 0.68, 6.7, 62], "900 K": [0.066, 0.66, 6.6, 61]}, "third": {"300 K": [null, null, 6.7, 53], "600 K": [0.066, 0.66, 6.6, 55], "900 K": [0.064, 0.64, 6.4, 55]}}, "fermi_level_above_the_conduction_band_bottom_eV": {"300 K": [-0.08, -0.02, 0.07, 0.35], "600 K": [-0.22, -0.1, 0.04, 0.34], "900 K": [-0.38, -0.2, 0.0, 0.33]}, "conductivity_mass_in_electron_masses": {"300 K": [null, null, 0.41, 0.47], "600 K": [0.41, 0.41, 0.42, 0.47], "900 K": [0.43, 0.43, 0.43, 0.47]}, "seebeck_mass_in_electron_masses": {"300 K": [0.98, 0.99, 0.99, 0.99], "600 K": [0.99, 0.99, 0.99, 1.0], "900 K": [0.99, 0.99, 0.99, 0.99]}, "highest_power_factor_over_relaxation_time_1e10_W_per_m_K2_s": {"300 K": null, "600 K": 28, "900 K": 49}, "doping_at_that_power_factor_per_cm3": {"300 K": null, "600 K": 2e+20, "900 K": 4e+20}, "seebeck_coefficient_at_that_power_factor_microvolt_per_K": {"300 K": null, "600 K": -137, "900 K": -144}, "gap_of_these_bands_eV": 2.25}, "ground_state": {"method": "r²SCAN+rVV10", "program": "dft", "energy_above_hull_meV_per_atom": 27, "magnetic_order": "none"}, "notes_on_the_results": {"notes": ["The bands are r²SCAN's, corrected by a fit to HSE06's own levels at 36 k-points. Near the edges the fit misses a point that is left out of it by about 1 meV, on average.", "The bands have a gap of 2.25 eV, against a gap of 1.88 eV in r²SCAN with spin–orbit coupling.", "Within 0.3 eV of their bottom, the conduction bands have minima at the zone-boundary point k = (1, 0, 0) (one valley) and at the zone-boundary point k = (0.5, 0.5, 0) (2 valleys, 0.01 eV higher). Here k is in the reciprocal axes of the conventional cell. Valleys with a barrier of under 15 meV between them count as one. Where two bands cross, the interpolation can make the crossing look like a valley.", "The sums count the calculated bands' states within 1.2 eV of the band edges, with BoltzTraP2's limit on the Fermi function's argument (fd._FD_XMAX) set to 60. For the second set, our script finds the mean squared velocity at each energy in bins of 0.005 meV, on up to eight randomly shifted k-meshes.", "BoltzTraP2 interpolated the bands from 1,409 k-points that symmetry leaves distinct, and misses further points near the edges by about 1 meV. The crystal's lattice planes lie up to 10.1 Å apart, so each k-point near a band edge was put on a line of 16 across the zone, at right angles to those planes. As a check, the sums were repeated with lines of half as many, and with a Fourier series that is smoother from one line to the next, each time with other random shifts. That changes the given tables of Seebeck coefficients and conductivities by 5% or less, with a coefficient's size taken as at least 86 μV/K and at most 500. Any that it changes by over 5%, or doesn't give, is null, as is an axis's coefficient wherever its conductivity is. So is any mass or power factor that rests on one, or itself changes by over 10%, or whose best doping isn't settled."]}, "run_times": {"this_property": ["r²SCAN single point, 2 runs (12 atoms): 11 s (24 k-points) and 32 s (96 k-points) on 4 vCPUs (AMD EPYC).", "r²SCAN single point with band energies, 2 runs (12 atoms, 24 k-points): 7 s (bands at 45 k-points) and 14 s (bands at 74 k-points) on 16 vCPUs (AMD EPYC).", "r²SCAN single point with band energies (12 atoms, 24 k-points, bands at 11 k-points): 19 s on 4 vCPUs (AMD EPYC).", "r²SCAN+SOC single point with band energies, 9 runs (12 atoms, 24 k-points): from 11 s (bands at 8 k-points) to 55 s (bands at 85 k-points) on 16 vCPUs, summing to 6.0 min.", "Gaussian-process model of a hybrid's correction to the bands, 3 runs: 1 to 3 s each on 4 vCPUs (AMD EPYC), summing to 6 s.", "HSE06+SOC single point with band energies, 2 runs (12 atoms, 10 k-points, light settings): 4.0 min (bands at 12 k-points) and 4.0 min (bands at 18 k-points) on 32 vCPUs (Intel Xeon).", "r²SCAN+SOC single point with band energies, 10 runs (12 atoms, 24 k-points): from 1.9 min to 5.1 min (both of those: bands at 100 k-points) on 16 vCPUs (Intel Xeon), summing to 33 min.", "BoltzTraP2, band interpolation and Boltzmann transport, 3 runs (12 atoms, 11 bands): from 27 s (724 irreducible k-points) to 44 s (1,409 irreducible k-points) on 4 vCPUs (AMD EPYC), summing to 99 s.", "BoltzTraP2, band interpolation and search for valleys (12 atoms, 11 bands, 414 irreducible k-points): 13 s on 4 vCPUs (AMD EPYC).", "Together these used 15 vCPU-hours."]}}